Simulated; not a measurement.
{"formula": "ZnSnP2", "space_group": "I-42d", "property": "a calculation that gave no result", "of": "the electronic and static permittivities, Born charges and optical vibrations at Γ", "method": {"name": "the dielectric response, starting from the crystal as relaxed in PBE0", "program": "our DFT code", "in_general": "Perturbation theory gives the electronic permittivity and Born charges, without dispersion corrections. Where it can't take the ground state's functional, the crystal is relaxed in another. Harmonic vibrations give the ions' part. Against measurements, r²SCAN's electronic permittivity was typically 5% off (HSE06's 2%), at worst 31% high or 66% low, and the top frequency 3%. Across 120 crystals, r²SCAN's static permittivity was typically 4% off below 20, and 21% above. Our DFT code gives the electrons' response and force constants. A repeat uses VASP. Our own scripts take slopes where VASP gives only forces or Berry phases, impose symmetry and sum rules, find the modes, and apply Gonze and Lee's formulas."}, "notes": ["Its times may leave out other runs that it had begun."], "structure": {"cell": {"a": 5.663, "c": 11.328}, "sites": [["Zn", "4a", 0, 0, 0], ["Sn", "4b", 0, 0, 0.5], ["P", "8d", 0.2324, 0.25, 0.125]], "relaxed_in": "PBE0", "starting_structure": "a calculated one from the Materials Project"}, "notes_on_the_results": {"notes": ["It was stopped before it finished."]}, "run_times": {"this_calculation": ["Our DFT code, PBE0 DFPT Γ-point phonons with their ground state (8 atoms, 32 k-points): 7.9 min on 16 vCPUs (Intel Xeon).", "Our DFT code, r²SCAN DFPT Γ-point phonons with their ground state (8 atoms, 32 k-points): 3.1 min on 4 vCPUs (Intel Xeon).", "Our DFT code, r²SCAN DFPT Γ-point phonons with their ground state (8 atoms, 147 k-points): 72 s on 16 vCPUs (AMD EPYC).", "Our DFT code, PBE0 single point (8 atoms, 75 k-points): 62 s on 16 vCPUs (Intel Xeon).", "Our DFT code, PBE0 DFPT permittivity and Born charges with their ground state (8 atoms, 75 k-points): 5.7 min on 16 vCPUs (AMD EPYC).", "Our DFT code, PBE0 DFPT permittivity and Born charges with their ground state, unfinished (8 atoms, 6×6×6 k-mesh): 5.0 h on 16 vCPUs (AMD EPYC).", "Together these used 84 vCPU-hours."]}}